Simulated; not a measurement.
{"formula": "HoAl3", "space_group": "R-3m", "property": "relaxed structure and formation energy", "method": {"name": "r²SCAN", "program": "our DFT code", "known_error": "On compounds of trivalent lanthanides with 4f in the core in our tests, it missed measured volumes by 1.5% and five formation enthalpies by 0.1 eV per atom on average. Its competing phases and elements may have used one too. Put on one zero, their energies agreed within 0.13 meV per atom in nine of ten, but about one magnetic run in fifty ended in another state."}, "notes": ["A learned potential took the relaxation's first steps, and DFT finished it. No distortion of lower symmetry was looked for, except any that an order of spins or orbitals brings, so the crystal may be unstable against one.", "The hull is built from a list of measured and predicted phases of these elements, in the same method. Most of those were relaxed by a learned potential and then loosely by DFT, which in a few left the potential's cell as it was.", "The states at the Fermi level are averaged over about 0.1 eV.", "A label such as Ho1 counts that element's sites, in the structure's order.", "The formation energy is relative to hcp Ho (taken without spin, though weak 5d moments would lower it by about 20 meV per atom) and fcc Al.", "The relaxed crystal is itself among the listed phases, one from the Materials Project.", "Ho is calculated as trivalent, with its 4f electrons held in the core, so their moment and levels are left out. Its PAW file is pslibrary's, regenerated with an added f projector that was set by agreement with VASP.", "Holding 4f in the core leaves false steps in formation energy from one lanthanide to the next. The energy above the hull mostly cancels these steps. A frozen 4f shell overstates the lanthanides' contraction. In our r²SCAN tests against measured cells, insulators' volumes were typically 2% too large with Pr or Nd and 1 to 2% too small with Dy to Tm, against 0.5% too large with Y, La or Lu."], "structure": {"cell": {"a": 6.127, "c": 21.019}, "sites": [["Ho", "3a", 0, 0, 0], ["Ho", "6c", 0, 0, 0.2183], ["Al", "9e", 0.5, 0, 0], ["Al", "18h", 0.1476, 0.8524, 0.5564]], "relaxed_in": "r²SCAN", "before_relaxation": {"source": "a calculated one from the Materials Project", "space_group": "R-3m", "cell": {"a": 6.129, "c": 21.009}, "sites": [["Ho", "3a", 0, 0, 0], ["Ho", "6c", 0, 0, 0.2182], ["Al", "9e", 0.5, 0, 0], ["Al", "18h", 0.147, 0.853, 0.5561]]}}, "values": {"formation_energy_eV_per_atom": -0.469, "energy_above_hull_meV_per_atom": 0, "band_gap_eV": 0.0, "states_at_fermi_level_per_eV_per_atom": 0.29, "unenhanced_sommerfeld_coefficient_mJ_per_K2_per_mol_of_atoms": 0.69, "density_g_per_cm3": 5.38, "volume_Å3_per_atom": 18.98, "magnetic_order_without_4f_moments": "none", "dimensions_of_bonding": 3, "is_polar": false, "nearest_neighbours_Å": {"Al–Al": 2.71, "Ho–Al": 3.0}, "neighbours": {"Ho1": "12 Al (6 at 3.04 and 6 at 3.06 Å) [cuboctahedron]", "Ho2": "12 Al (3 at 3.00, 3 at 3.01 and 6 at 3.07 Å) [anticuboctahedron]", "Al1": "8 Al (4 at 2.86 and 4 at 3.06 Å) and 4 Ho (2 at 3.00 and 2 at 3.06 Å) [cuboctahedron]", "Al2": "6 Al (2 at 2.71, 2 at 2.84 and 2 at 2.86 Å) and 4 Ho (1 at 3.01, 1 at 3.04 and 2 at 3.07 Å)"}, "lowest_mixture_of_other_formulas": [{"formula": "HoAl4", "space_group": "Imma", "share_of_atoms": 0.625, "formation_energy_eV_per_atom": -0.363, "structure_is_by_analogy": true}, {"formula": "HoAl2", "space_group": "Fd-3m", "share_of_atoms": 0.375, "formation_energy_eV_per_atom": -0.586, "structure_is_from": "the Materials Project"}], "energy_above_that_mixture_meV_per_atom": -22}, "measured": ["Measured on HoAl3 (hexagonal): density 5.372 g/cm³ (X-ray density).", "Measured on HoAl3 (cubic, Pm-3m): density 5.324 g/cm³ (X-ray density).", "Measured: volume 18.98 Å³/atom (diffraction)."], "notes_on_the_results": {"notes": ["Another structure of this formula, one from the Materials Project in space group P6_3/mmc, is level with the crystal, and has nearly the same volume.", "No moments survive from a start with parallel spins.", "Its electrons could fill whole bands, but these overlap the next by at least 1.68 eV."]}, "run_times": {"relaxation_and_ground_state": ["Our DFT code, r²SCAN single point, 4 runs (12 atoms): from 8 s (50 k-points, spin-polarised) to 15 s (196 k-points, spin-polarised, light settings) on 4 vCPUs (AMD EPYC), summing to 45 s.", "Our DFT code, r²SCAN relaxation (12 atoms, 196 k-points, 5 steps): 12 s on 16 vCPUs (AMD EPYC).", "Our DFT code, r²SCAN single point with band energies (12 atoms, 200 k-points, bands at 162 k-points): 13 s on 16 vCPUs (AMD EPYC).", "Together these used 9.7 vCPU-minutes."]}}